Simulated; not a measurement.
{"material": "amorphous Zr₅₈Hf₄₂ oxynitride with 20% N", "nominal_atomic_percent": {"Hf": 14.9, "N": 12.9, "O": 51.61, "Zr": 20.58}, "how_its_cells_were_made": "The learned potential PET-MAD-S 1.6 cooled 6 melts of about 99 atoms (starting temperature 4100 to 4500 K) at 91 to 280 K/ps, with its pressure corrected to DFT's, to 45% of their starting temperature, and then to 300 K in a few ps. VASP, in r²SCAN+rVV10 without spin, then relaxed each glass's atoms and volume at 0 K. Springs kept the hot anions from pairing. So fast a quench leaves more disorder than a real glass has, and the composition may really crystallise or unmix.", "cell": "Number 6 of 6. One cell's values scatter about the glass's.", "atoms_in_the_cell": {"Hf": 14, "N": 12, "O": 50, "Zr": 20}, "structure": {"method": "A learned potential's quench, last relaxed in r²SCAN+rVV10 by our DFT code.", "cubic_cell_side_angstrom": 10.803, "positions_angstrom": {"Hf": [[9.46, 6.19, 2.3], [2.68, 9.58, 5.45], [3.96, 6.76, 5.66], [0.36, 5.1, 10.02], [7.05, 2.45, 8.7], [1.97, 0.97, 7.97], [9.98, 0.27, 2.29], [4.6, 1.56, 6.48], [9.35, 0.45, 9.57], [1.35, 10.33, 10.74], [5.69, 7.37, 8.71], [6.53, 7.85, 0.98], [9.03, 8.24, 4.79], [2.86, 4.57, 7.87]], "N": [[10.08, 10.09, 0.52], [4.5, 8.75, 5.49], [4.55, 6.0, 7.51], [9.26, 9.58, 6.42], [8.63, 1.27, 7.75], [8.01, 1.57, 10.58], [5.03, 6.72, 10.68], [3.08, 2.57, 7.55], [8.11, 4.06, 7.51], [6.97, 4.13, 10.07], [2.13, 7.54, 4.82], [6.28, 0.75, 5.23]], "O": [[5.56, 5.94, 4.9], [3.95, 8.54, 9.17], [6.23, 9.2, 8.05], [2.21, 5.9, 9.48], [2.78, 6.54, 1.81], [1.09, 9.94, 6.76], [2.21, 2.94, 3.14], [7.02, 5.84, 1.55], [5.65, 8.36, 2.66], [6.03, 9.76, 0.12], [5.35, 1.47, 10.21], [10.58, 7.36, 3.61], [0.88, 8.73, 9.46], [5.94, 0.84, 7.88], [0.61, 1.15, 3.96], [3.39, 0.75, 4.95], [2.44, 5.22, 6.02], [7.18, 6.46, 7.61], [9.14, 1.87, 4.73], [4.8, 0.57, 2.53], [9.11, 9.33, 8.97], [6.79, 2.87, 1.97], [8.14, 6.54, 3.95], [1.33, 0.6, 1.6], [10.21, 7.11, 6.2], [7.21, 9.08, 5.01], [7.82, 0.37, 2.53], [6.83, 3.69, 4.81], [3.63, 4.0, 0.21], [9.9, 2.23, 1.92], [9.7, 3.68, 9.52], [8.52, 7.96, 1.59], [8.9, 4.28, 2.81], [9.96, 9.83, 3.89], [10.07, 6.71, 9.01], [0.25, 7.13, 1.03], [1.01, 4.14, 0.76], [0.71, 5.09, 3.25], [10.56, 4.08, 5.49], [5.59, 3.23, 7.3], [0.46, 0.97, 9.39], [4.77, 4.7, 2.51], [9.3, 5.4, 0.35], [3.62, 10.72, 7.29], [2.35, 9.75, 3.46], [7.55, 7.36, 9.97], [0.84, 4.3, 8.13], [0.48, 1.71, 6.75], [2.92, 0.29, 9.73], [2.41, 8.93, 0.96]], "Zr": [[2.75, 0.97, 3.0], [8.53, 3.4, 0.77], [6.33, 0.85, 0.99], [1.63, 7.93, 2.71], [7.33, 1.9, 3.93], [5.43, 4.75, 0.5], [4.82, 10.47, 9.21], [6.62, 5.11, 3.38], [7.31, 10.36, 6.77], [10.76, 3.15, 3.62], [2.62, 4.47, 1.88], [9.97, 3.2, 7.39], [6.41, 4.87, 6.56], [0.71, 5.95, 5.14], [5.55, 9.75, 4.05], [10.31, 0.38, 5.6], [3.03, 7.39, 10.57], [10.52, 8.51, 7.72], [9.64, 8.13, 10.66], [8.27, 5.48, 9.11]]}}, "density": {"method": "The volume that VASP's r²SCAN+rVV10 gave after the learned potential's quench.", "known_error": "It was 4% from the measured density (root mean square) in 45 oxide glasses and dense films.", "g_per_cm3": 6.97}, "thermal_conductivity": {"method": "Calculated by the harmonic theory of Allen and Feldman, in r²SCAN+rVV10 without spin, by our plane-wave PAW DFT code. That relaxed the cell's atoms again at its volume, to 0.003 eV/Å, and found its force constants by perturbation theory, at 500 eV and Γ. They were interpolated to 4×4×4 wavevectors, with the long-ranged forces of the Born charges. A mode's diffusivity sums its couplings to the others by the heat flux, and we gave that sum's delta function a Gaussian's standard deviation of 1.2 meV, which is four spacings of the lower half of the modes. The modes have Bose–Einstein statistics, and the structure is frozen at every temperature. Anharmonicity, the long free paths of sound waves, any electrons' heat and a film's interfaces are left out.", "known_error": "It usually reads low, and it failed its check on films. For about 55 bulk oxide glasses at room temperature, it gave a median 0.8 of the measured value, and 0.65 to 1.1 for eight in ten. About a quarter of those were measured as diffusivities, which we multiplied by our own heat capacities. For 19 oxide and nitride films the median was 0.8 too, but that range was 0.5 to 1.6, and it predicted the changes between one laboratory's films no better than assuming none. In–Zn and In–Ga–Zn oxides read 0.45 to 0.75, and no oxide of Hf or Zr could be checked. Other temperatures are nearly unchecked, and the cold values can be much lower still, as Si₃N₄'s was at 100 K.", "at_300_k_w_per_m_k": 0.87, "along_x_y_and_z_at_300_k_w_per_m_k": [0.882, 0.874, 0.854], "by_temperature_w_per_m_k": {"100 K": 0.421, "150 K": 0.59, "200 K": 0.715, "250 K": 0.805, "300 K": 0.87, "400 K": 0.95, "500 K": 0.995, "600 K": 1.02}}, "dielectric_response": {"method": "Perturbation theory in r²SCAN+rVV10 by our DFT code, on a shifted 2×2×2 mesh, with the ions' part from the harmonic modes at Γ. One soft mode can dominate that part in a cell.", "known_error": "These weren't themselves checked against measurements. In 356 oxide cells both constants were a median 2% above those of a method in VASP, whose static constant erred by about 25% against measured oxides. That one was 1.6 to 1.8 times too high for five of nine films with much La or Zr, and only 0.4 to 0.6 of the four highest measured constants, those of Nb₂O₅, SrTa₂O₆, LaLuO₃ and a bismuth borate.", "electronic_dielectric_constant": 5.04, "static_dielectric_constant": 21.7, "mean_born_charges_e": {"Hf": 4.82, "N": -3.24, "O": -2.6, "Zr": 5.08}}, "notes_on_the_results": {"remarks": ["1 of the 6 melts showed Bragg peaks at first, and ended amorphous only when cooled again, faster."]}, "run_times": ["r²SCAN+rVV10 relaxation, perturbation theory with a field and Allen–Feldman sums in our DFT code (96 atoms): 686 s on 16 vCPUs (AMD EPYC)."]}